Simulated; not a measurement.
{"step": "Al(acac)(CH3)* → Al(acac)* + CH3*", "abbreviations": {"acac": "acetylacetonate, C5H7O2"}, "face": "Pt(111)", "about": "Part of a network of reactions for the thermal atomic layer deposition of Pt on itself. The slab was cut from the crystal at rev-vdW-DF2's lattice (a = 3.954 Å), and is 6.8 Å thick, with its lowest 50% of atoms held. In rev-vdW-DF2's tests of this slab with Cl, CO and an adatom, a finer k-mesh than the energies' moved an energy of adsorption by up to 0.02 eV (1.5%), a wider cell (where the site was the same) by 0.03 eV (1.7%), and more held layers by 0.04 eV (2.7%), where the percentages are of those energies' mean size.", "method": "Plane-wave PAW DFT in our DFT code. rev-vdW-DF2 made the structures and vibrations, from starts that learned potentials proposed, and r²SCAN+rVV10, optB88-vdW and RPBE are single points on those structures. optB88-vdW is close kin to rev-vdW-DF2, so their agreement shows little, and RPBE has no dispersion, so it binds large fragments too weakly. A star marks what is adsorbed. Each fragment is alone in its cell on a clean face, where a film that grows is crowded and rough. Energies are electronic, with no zero-point energy unless they say so. The slab is Pt76, with its lowest 38 atoms held, in a cell of 1.29 nm² by 25 Å, with a dipole correction. Its k-mesh is 2×2 shifted for structures and 3×3 shifted for energies, which are extrapolated from a Gaussian smearing of 0.2 eV. Each energy had a search for lower electronic states. rev-vdW-DF2's also tested for a magnet, and the other methods have spin only where it found one. Wavenumbers are with the slab held still, so by the reduced mass the stretch of a bond to one of its atoms is too low, by up to about half where that atom is much the lighter. Reactants and products are each at their lowest found, and apart, from runs that aren't among those timed here. Atoms count as bonded within 1.22 times the sum of their covalent radii plus 0.1 Å, and hollows of different stacking aren't told apart.", "search": "The learned potential PET-MAD began 18 scans and 40 guesses with the bonds half made, and refined the lowest, which it also tried at 24 other places. Another learned potential climbed from 32 copies of the lowest tops. DFT tried 2 of the lowest paths, and a lower one may exist. Moves between sites and conformers are taken to be faster than the step. One calculator jumped between all these structures, which is the likely cause of any warning on its trajectory's energy.", "known_errors": ["Against 15 barriers of small molecules on Ru, Rh, Ir and NiAl, derived from measurements (three are those of functionals that match molecular beams, one of them RPBE), the mean absolute error was 0.41 eV (46% of the mean size) in rev-vdW-DF2, 0.50 (55%) in r²SCAN+rVV10, 0.35 (39%) in optB88-vdW and 0.16 (18%) in RPBE. On average rev-vdW-DF2 put the 7 from the gas 0.56 eV (77%) too low, the 5 splittings on the surface 0.29 eV (31%) too low and the 3 recombinations 0.28 eV (22%) too high. In rev-vdW-DF2, 29 differences between them of over 0.2 eV (0.87 on average) were 58% off, and 86% had the right sign. So rev-vdW-DF2 missed our pass mark (0.2 eV and 25%, with differences under 50% off and 85% right in sign). RPBE met it. Trends between faces are barely tested. No measured case had a halogen, a precursor or a large ligand, or was on Mo or a silicide.", "In all 26 whole reactions that were checked against tabulated enthalpies (of metal halides, carbonyls and RuO₄), all four methods put the way from the gaseous precursor to the film too far uphill, by a mean 1.6 to 1.9 eV a molecule (47% to 57% of the mean size). Their spread doesn't show this error, and how it's shared among the steps is unknown.", "A random 162 steps were searched again on PET-MAD alone, about three times as hard and from another seed. In rev-vdW-DF2 its top was over 0.1 eV lower (about 14% of a typical barrier) in 24, and that much higher in 11. Only 10 of the lower ones were converged saddles that lead to the products, and those were at most 0.5 eV lower.", "As a test of the program alone, VASP made r²SCAN+rVV10 single points on the same structures for 1099 steps of smaller fragments without spin. Its barriers differed from our DFT code's by a mean 0.004 eV (0.6% of their mean size), and by at most 0.03."], "outcome": "The top is a saddle that was converged on DFT's forces, with a negative curvature along its mode. DFT relaxations from its two sides gave the structures before and after it. Those could stop at 0.05 eV/Å, so either may be a shelf and no true minimum.", "top_above_the_reactants_eV": {"rev-vdW-DF2": 0.11, "r²SCAN+rVV10": 0.16, "optB88-vdW": 0.09, "RPBE": -0.01, "range": "0.17 eV, of values near zero (0.07 eV without RPBE)"}, "reaction_energy_eV": {"rev-vdW-DF2": -0.32, "r²SCAN+rVV10": -0.27, "optB88-vdW": -0.34, "RPBE": -0.54, "range": "0.27 eV, 73% of their mean size (0.07 eV without RPBE)", "signs": "agree"}, "rates": {"about": "By transition-state theory, at kT/h over the highest in free energy of the top and the two sides, with no tunnelling, diffusion or count of equivalent paths. Where two fragments meet, a constant is per site, and is to be multiplied by both coverages. The adsorbate's atoms vibrate harmonically on a rigid slab, with imaginary modes and those under 50 cm⁻¹ raised to that, which understates the entropy of what is loosely bound.", "°C": [200, 300, 400], "forward": {"rev-vdW-DF2_zero_point_change_to_the_top_eV": -0.01, "rev-vdW-DF2_prefactor_over_the_top_at_300_°C_per_s": "4.9e+12", "log10_rate_constant_per_s": {"rev-vdW-DF2": [11.6, 11.8, 12.0], "r²SCAN+rVV10": [11.1, 11.4, 11.6], "optB88-vdW": [11.8, 12.0, 12.1], "RPBE": [12.9, 12.9, 12.9], "range": [1.8, 1.5, 1.3], "range_without_RPBE": [0.7, 0.6, 0.5]}}, "backward": {"rev-vdW-DF2_zero_point_change_to_the_top_eV": -0.01, "rev-vdW-DF2_prefactor_over_the_top_at_300_°C_per_s": "5.1e+11", "log10_rate_constant_per_s": {"rev-vdW-DF2": [7.3, 8.1, 8.6], "r²SCAN+rVV10": [7.3, 8.1, 8.6], "optB88-vdW": [7.3, 8.1, 8.6], "RPBE": [6.2, 7.2, 7.9], "range": [1.1, 0.9, 0.7], "range_without_RPBE": [0.0, 0.0, 0.0]}}}, "in_rev-vdW-DF2": {"apart": {"Al(acac)(CH3)*": "Al to 3 Pt; C to 1 Pt", "Al(acac)*": "Al to 3 Pt", "CH3*": "C to 1 Pt"}, "along_the_path": {"before": {"eV_against_the_top_on_the_structures_mesh": -0.1, "parting_Al1–C2_Å": 2.29, "bonded": "Al to 3 Pt; C to 1 Pt"}, "top": {"eV_against_the_top_on_the_structures_mesh": 0.0, "parting_Al1–C2_Å": 2.65, "bonded": "Al to 4 Pt; C to 1 Pt"}, "after": {"eV_against_the_top_on_the_structures_mesh": -0.37, "parting_Al1–C2_Å": 4.16, "bonded": "Al to 3 Pt; C to 1 Pt"}}, "at_the_top": {"bonds_to_the_slab_Å": {"Al1–Pt(s)": [2.44, 2.45, 2.93, 3.06], "C2–Pt(s)": [2.09]}, "own_bonds_Å": {"C6–C10": 1.49, "Al1–O11": 1.83, "C10–O11": 1.3, "C10–C12": 1.4, "C12–C14": 1.4, "C14–C15": 1.49, "Al1–O19": 1.82, "C14–O19": 1.3}, "bader_charge_e": 1.29, "bader_charges_e": {"Al1": 2.3, "C2": -0.17, "C6": 0.01, "C10": 0.71, "O11": -1.29, "C12": -0.04, "C14": 0.71, "C15": 0.01, "O19": -1.29}, "work_function_eV": {"clean": 5.95, "with_it": 4.53}, "d_band_centre_of_the_bonded_atoms_when_clean_eV": -2.18, "largest_move_of_a_slab_atom_Å": 0.31, "wavenumbers_cm-1": "73i 21 33 50 92 106 112 122 133 157 163 173 190 197 268 375 390 414 476 531 539 615 632 695 734 774 791 930 936 998 1005 1009 1014 1167 1195 1286 1330 1343 1346 1377 1404 1410 1423 1424 1432 1506 1521 2834 2916 2920 2968 2998 2999 3027 3056 3057 3120", "structure_Å": "Al1 0.00 0.00 1.95; C2 -1.59 2.07 2.39; H3 -1.77 1.11 2.92; H4 -0.70 2.58 2.79; H5 -2.48 2.67 2.59; C6 3.34 0.63 4.10; H7 3.90 0.83 3.16; H8 3.15 1.61 4.56; H9 3.95 0.00 4.75; C10 2.05 -0.01 3.72; O11 1.20 0.76 3.11; C12 1.79 -1.37 3.97; H13 2.56 -1.96 4.46; C14 0.55 -1.96 3.72; C15 0.25 -3.38 4.09; H16 0.18 -3.96 3.15; H17 -0.73 -3.44 4.58; H18 1.03 -3.81 4.73; O19 -0.43 -1.33 3.12; Pt(s) -1.20 -0.86 0.00; Pt(s) -1.47 1.93 0.31; Pt(s) 1.42 -1.94 0.05; Pt(s) 1.15 0.87 -0.03"}}, "run_times": ["a search for a fragment's poses with the learned potential PET-MAD (95 atoms): 1,155 s on 16 vCPUs (Intel Xeon).", "a search for a step's saddles with the learned potential PET-MAD (95 atoms): 2,013 s on 16 vCPUs (AMD EPYC).", "rev-vdW-DF2 search for a saddle and its ends in our DFT code, with the learned potential PET-MAD choosing the steps (95 atoms): 878 s on 16 vCPUs (AMD EPYC).", "rev-vdW-DF2 relaxation of a slab in our DFT code (76 atoms): 85 s on 16 vCPUs (Intel Xeon).", "rev-vdW-DF2 single point on a slab in our DFT code, with a search for lower electronic states, 3 runs (76 to 95 atoms): 26 to 799 s each on 16 vCPUs (AMD EPYC).", "r²SCAN+rVV10 single point on a slab in our DFT code, with a search for lower electronic states, 2 runs (76 to 95 atoms): 201 to 355 s each on 16 vCPUs (AMD EPYC, Intel Xeon).", "optB88-vdW single point on a slab in our DFT code, with a search for lower electronic states, 2 runs (76 to 95 atoms): 92 to 106 s each on 16 vCPUs (AMD EPYC).", "RPBE single point on a slab in our DFT code, with a search for lower electronic states, 2 runs (76 to 95 atoms): 88 to 234 s each on 16 vCPUs (Intel Xeon).", "searches for saddles and their ends with a learned potential, and not DFT (95 atoms): 27 s on one shared H100.", "rev-vdW-DF2 force constants of an adsorbate by finite differences in our DFT code, 4 runs (95 atoms): 765 to 1,403 s each on 16 vCPUs (AMD EPYC, Intel Xeon)."]}